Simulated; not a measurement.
{"series": "Fluorite oxides with 1 Sr on cation sites and 1 anion vacancy, in a cell of 32 formula units, as a (111) film at +1% strain", "what_changes": "the host", "about": "These values are gathered from the members' own records, and the series may have further members that aren't given here. A pair of members is compared in the methods that have both. The methods disagree on it if two put it in opposite orders, each by more than any stated margin, and it's otherwise too close to tell if one is within that margin. Signs are counted likewise. A percentage is null where the mean size is within the margin. Agreement between methods doesn't show that they're right.", "quantities": [{"quantity": "the monoclinic (P2₁/c) phase's energy over that of the polar phase in the film's named orientation, in meV per formula unit"}, {"quantity": "the tetragonal (P4₂/nmc) phase's energy over that of the polar phase in the film's named orientation, in meV per formula unit"}, {"quantity": "the best-oriented polar phase's energy over that of the polar phase in the film's named orientation, in meV per formula unit"}, {"quantity": "the polar phase's gap, in eV", "methods_and_checks": ["DFT, from structures that the learned potential PET-MAD proposed. Each semilocal functional has its own relaxations, and any other method is a single point on those of r²SCAN+rVV10. A film is a bulk cell, strained from its own composition's stress-free polar phase. The gap counts a defect's level. The nearest checks against measurements follow. The HSE06 gap, against a film of Hf0.5Zr0.5O2: 6% too high on 1 value (mark 10%). This met our marks."], "members": [{"member": "Hf0.5Zr0.5O2", "r²SCAN+rVV10": 4.04, "r²SCAN": 4.08, "PBEsol": 3.58, "LDA": 3.55}, {"member": "HfO2", "r²SCAN+rVV10": 4.16, "r²SCAN": 4.22, "PBEsol": 3.69, "LDA": 3.64}, {"member": "ZrO2", "r²SCAN+rVV10": 3.96, "r²SCAN": 4.0, "PBEsol": 3.51, "LDA": 3.48}], "agreement": {"margin": 0.03, "all methods": {"on_each_member's_sign": {"agree": 3, "disagree": 0}, "on_each_pair's_order": {"agree": 3, "disagree": 0}}, "r²SCAN against r²SCAN+rVV10": {"on_each_member's_sign": {"agree": 3, "disagree": 0}, "on_each_pair's_order": {"agree": 3, "disagree": 0}, "mean_difference": 0.0467, "mean_absolute_difference_as_percent_of_the_mean_size": 1.2, "mean_absolute_difference_in_changes_between_members_as_percent_of_their_mean_size": 10.0}, "PBEsol against r²SCAN+rVV10": {"on_each_member's_sign": {"agree": 3, "disagree": 0}, "on_each_pair's_order": {"agree": 3, "disagree": 0}, "mean_difference": -0.46, "mean_absolute_difference_as_percent_of_the_mean_size": 11.3, "mean_absolute_difference_in_changes_between_members_as_percent_of_their_mean_size": 10.0}, "LDA against r²SCAN+rVV10": {"on_each_member's_sign": {"agree": 3, "disagree": 0}, "on_each_pair's_order": {"agree": 3, "disagree": 0}, "mean_difference": -0.497, "mean_absolute_difference_as_percent_of_the_mean_size": 12.3, "mean_absolute_difference_in_changes_between_members_as_percent_of_their_mean_size": 20.0}}}, {"quantity": "the barrier to uniform reversal by the tetragonal structure, in meV per formula unit"}, {"quantity": "the barrier to uniform reversal across the cation planes, in meV per formula unit"}, {"quantity": "the barrier on the lowest free path found, in meV per formula unit"}, {"quantity": "the polarisation that reverses by the tetragonal structure, in μC/cm²", "methods_and_checks": ["DFT, from structures that the learned potential PET-MAD proposed. Each semilocal functional has its own relaxations, and any other method is a single point on those of r²SCAN+rVV10. A film is a bulk cell, strained from its own composition's stress-free polar phase. The nearest checks against measurements follow, for r²SCAN+rVV10. The polarisation by the tetragonal route, against spontaneous ones inferred from Y-doped HfO2 films: 12% off on 3 values (mark 20%). This met our marks. That polarisation, against √3 times the remanent one of (111) HfO2 films with Ce, Y or Zr: 2.1 times as large on 5 values (mark 20%); the changes are 46% off; 2 of 2 go the right way. This missed our marks. A remanent value counts only the part of a film that is polar and switches."], "members": [{"member": "Hf0.5Zr0.5O2", "r²SCAN+rVV10": 46.3, "r²SCAN": 44.5, "PBEsol": 47.0, "LDA": 48.9}, {"member": "HfO2", "r²SCAN+rVV10": 47.0, "r²SCAN": 45.2, "PBEsol": 47.5, "LDA": 49.9}, {"member": "ZrO2", "r²SCAN+rVV10": 45.6, "r²SCAN": 43.7, "PBEsol": 46.6, "LDA": 48.1}], "agreement": {"margin": 0.3, "all methods": {"on_each_member's_sign": {"agree": 3, "disagree": 0}, "on_each_pair's_order": {"agree": 3, "disagree": 0}}, "r²SCAN against r²SCAN+rVV10": {"on_each_member's_sign": {"agree": 3, "disagree": 0}, "on_each_pair's_order": {"agree": 3, "disagree": 0}, "mean_difference": -1.83, "mean_absolute_difference_as_percent_of_the_mean_size": 4.0, "mean_absolute_difference_in_changes_between_members_as_percent_of_their_mean_size": 7.1}, "PBEsol against r²SCAN+rVV10": {"on_each_member's_sign": {"agree": 3, "disagree": 0}, "on_each_pair's_order": {"agree": 3, "disagree": 0}, "mean_difference": 0.733, "mean_absolute_difference_as_percent_of_the_mean_size": 1.6, "mean_absolute_difference_in_changes_between_members_as_percent_of_their_mean_size": 35.7}, "LDA against r²SCAN+rVV10": {"on_each_member's_sign": {"agree": 3, "disagree": 0}, "on_each_pair's_order": {"agree": 3, "disagree": 0}, "mean_difference": 2.67, "mean_absolute_difference_as_percent_of_the_mean_size": 5.8, "mean_absolute_difference_in_changes_between_members_as_percent_of_their_mean_size": 28.6}}}, {"quantity": "the polarisation that reverses across the cation planes, in μC/cm²", "methods_and_checks": ["DFT, from structures that the learned potential PET-MAD proposed. Each semilocal functional has its own relaxations, and any other method is a single point on those of r²SCAN+rVV10. A film is a bulk cell, strained from its own composition's stress-free polar phase. The nearest checks against measurements follow, for r²SCAN+rVV10. The polarisation by the tetragonal route, against spontaneous ones inferred from Y-doped HfO2 films: 12% off on 3 values (mark 20%). This met our marks. That polarisation, against √3 times the remanent one of (111) HfO2 films with Ce, Y or Zr: 2.1 times as large on 5 values (mark 20%); the changes are 46% off; 2 of 2 go the right way. This missed our marks. A remanent value counts only the part of a film that is polar and switches."], "members": [{"member": "Hf0.5Zr0.5O2", "r²SCAN+rVV10": 66.7, "r²SCAN": 68.0, "PBEsol": 66.5, "LDA": 66.3}, {"member": "HfO2", "r²SCAN+rVV10": 67.4, "r²SCAN": 68.7, "PBEsol": 67.1, "LDA": 66.7}, {"member": "ZrO2", "r²SCAN+rVV10": 66.2, "r²SCAN": 67.7, "PBEsol": 66.2, "LDA": 66.0}], "agreement": {"margin": 0.3, "all methods": {"on_each_member's_sign": {"agree": 3, "disagree": 0}, "on_each_pair's_order": {"agree": 2, "disagree": 0, "too_close_to_tell": 1}}, "r²SCAN against r²SCAN+rVV10": {"on_each_member's_sign": {"agree": 3, "disagree": 0}, "on_each_pair's_order": {"agree": 2, "disagree": 0, "too_close_to_tell": 1}, "mean_difference": 1.37, "mean_absolute_difference_as_percent_of_the_mean_size": 2.0, "mean_absolute_difference_in_changes_between_members_as_percent_of_their_mean_size": 16.7}, "PBEsol against r²SCAN+rVV10": {"on_each_member's_sign": {"agree": 3, "disagree": 0}, "on_each_pair's_order": {"agree": 2, "disagree": 0, "too_close_to_tell": 1}, "mean_difference": -0.167, "mean_absolute_difference_as_percent_of_the_mean_size": 0.2, "mean_absolute_difference_in_changes_between_members_as_percent_of_their_mean_size": 25.0}, "LDA against r²SCAN+rVV10": {"on_each_member's_sign": {"agree": 3, "disagree": 0}, "on_each_pair's_order": {"agree": 2, "disagree": 0, "too_close_to_tell": 1}, "mean_difference": -0.433, "mean_absolute_difference_as_percent_of_the_mean_size": 0.6, "mean_absolute_difference_in_changes_between_members_as_percent_of_their_mean_size": 41.7}}}]}